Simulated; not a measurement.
{"material": "A free film of brookite (Pbca) TiO2 with (100) faces, 6 layers of cations thick, at its crystal's own lattice, with 1 × (O added as a peroxide) on each face of the cell", "series": ["A free film of brookite (Pbca) TiO2 with (100) faces, 6 layers of cations thick, at its crystal's own lattice, with both faces ended alike. What changes is the ending."], "method": "Plane-wave PAW DFT in VASP 6.6.1, with static nuclei and a 600 eV cutoff, on a neutral periodic film of Ti12O26 with 14 Å of vacuum and a dipole correction. It was cut from the crystal's r²SCAN+rVV10 structure (indexed on a cell of 9.167, 5.441 and 5.123 Å at 90.0°, 90.0° and 90.0°), with a face of 5.123 × 5.441 Å at 90.0°. Energies are on a 2×2 k-mesh that is shifted off Γ. Levels are on a 2×2 one with Γ, which can miss a band's edge, and so are HSE06's energies, as differences from r²SCAN+rVV10's. One-shot HSE06 is HSE06's energy and levels on r²SCAN+rVV10's orbitals, without self-consistency. There is no vibrational energy, substrate or electrode. The learned potential PET-MAD, with an electrostatic term of ours, relaxed 789 arrangements of a face on 3 cuts of the crystal, with the inside held, and then 67 whole films. With its steps, r²SCAN+rVV10 relaxed 1 structure. No larger cell was searched, and no other phase unless the film fell into it. Every atom was free, with no symmetry. The other functionals' values are single points on that structure and on its crystal's. By our own marks, a film keeps its phase if at most a twentieth of its middle layers' bonds break, as few are new, and as vectors they lie within 0.35 Å of the crystal's on average. A bond that moves by over 1.2 Å counts as broken.", "known_errors": ["We have no measured energy for this sort of ending.", "The crystals' ionisation energies in HSE06, one-shot or self-consistent, against 9 from photoemission on oxides and GaN: 7% off on average (our mark is 10%), and 3 are too large in size; the changes between them are 71% off (mark 50%), and 24 of 27 go the right way. This missed our marks.", "A search with twice the effort, from another seed, found a lower form, by over 0.02 J/m², in 3 of 34 films with an ending or moved ions that keep their phase. The largest gain was 0.09 J/m², or 8% of their mean surface energy.", "The records give the forms so found, but a film with no such start may have missed as much.", "In PBEsol, Quantum ESPRESSO's energies for each area differ from VASP's by 1.1% on average, in 82 of our bare films.", "On average over the 83 of our bare TiO2 films that had both, one-shot HSE06 differs from self-consistent HSE06 by 1.2% in the energy for each area, -0.04 eV (-0.4%) in the ionisation energy and +0.40 eV (+10.1%) in the gap.", "All these functionals put the anatase, brookite and α-PbO₂-type crystals under rutile, but calorimetry has the first two 27 and 7 meV per cation over it (Ranade et al., 2002), so comparisons of TiO2's phases are biased against rutile."], "thickness_at_the_crystal's_density_nm": 1.38, "r²SCAN+rVV10_phase": "Of the 36 bonds that its middle has as cut, it has broken 0, and it has made 0 new. As vectors they lie 0.08 Å from the crystal's. The coordination there is 5.8. So it keeps its phase.", "energies": {"about": "The film's energy over that of its crystal and the gases, for the area of its two faces, so it's their mean. The cell takes up 1 O2, as free molecules at 0 K.", "surface_energy_J_per_m2": {"r²SCAN+rVV10": 1.597, "r²SCAN": 1.435, "PBEsol": 1.166, "LDA": 1.201, "one-shot HSE06": 1.36, "HSE06": 1.361, "spread_as_percent_of_the_main_value": 27}, "the_compound's_usual_phase": "rutile (P4₂/mnm)", "the_film's_energy_over_that_phase's_crystal_and_the_gases_meV_per_cation": {"r²SCAN+rVV10": 447.4, "r²SCAN": 387.4, "PBEsol": 296.2, "LDA": 316.6, "one-shot HSE06": 351.8, "HSE06": 352.8}, "its_own_crystal's_part_of_that_meV_per_cation": {"r²SCAN+rVV10": -15.8, "r²SCAN": -28.7, "PBEsol": -41.9, "LDA": -31.7, "one-shot HSE06": -42.7, "HSE06": -41.7}, "coverage": "3.59 × (O added as a peroxide) per nm²", "energy_of_the_change_from_the_bare_film_eV": {"for": "each (O added as a peroxide)", "r²SCAN+rVV10": 0.391, "r²SCAN": 0.491, "PBEsol": 0.274, "LDA": -0.015, "one-shot HSE06": 0.673, "HSE06": 0.656, "methods_agree_on_the_sign": "too close to tell"}}, "r²SCAN+rVV10_stress": {"about": "The film's stress beyond its crystal's, as the mean of its two faces. It's positive where a face would shrink, and x is along the cell's first axis.", "surface_stress_N_per_m": {"xx": -5.6, "yy": -0.52, "xy": 0.0}}, "levels_eV": {"the_top's_vacuum_over_the_bottom's": {"r²SCAN+rVV10": -0.01, "r²SCAN": -0.01, "PBEsol": -0.01, "LDA": -0.01, "HSE06": -0.01}, "about_the_edges": "Against the vacuum beside each face. The film's own edges are its last filled and first empty levels, wherever in the film they lie. The crystal's edges are those of the bulk, placed by the mean potential at the middle layers' cations, so they leave out surface states and confinement.", "the_film's_own_edges": {"r²SCAN+rVV10": {"top": {"ionisation_energy": 8.12, "electron_affinity": 5.42}, "bottom": {"ionisation_energy": 8.12, "electron_affinity": 5.43}, "gap": 2.69}, "one-shot HSE06": {"top": {"ionisation_energy": 8.87, "electron_affinity": 4.58}, "bottom": {"ionisation_energy": 8.88, "electron_affinity": 4.59}, "gap": 4.29}, "HSE06": {"top": {"ionisation_energy": 8.96, "electron_affinity": 5.06}, "bottom": {"ionisation_energy": 8.97, "electron_affinity": 5.07}, "gap": 3.89}}, "the_crystal's_edges": {"r²SCAN+rVV10": {"top": {"ionisation_energy": 8.1, "electron_affinity": 5.38}, "bottom": {"ionisation_energy": 8.1, "electron_affinity": 5.39}, "gap": 2.72}, "one-shot HSE06": {"top": {"ionisation_energy": 8.81, "electron_affinity": 4.56}, "bottom": {"ionisation_energy": 8.82, "electron_affinity": 4.57}, "gap": 4.25}, "HSE06": {"top": {"ionisation_energy": 8.9, "electron_affinity": 5.03}, "bottom": {"ionisation_energy": 8.91, "electron_affinity": 5.04}, "gap": 3.86}}, "change_in_the_crystal's_ionisation_energy_from_the_bare_film_as_the_faces'_mean": {"r²SCAN+rVV10": 0.09, "one-shot HSE06": 0.09, "HSE06": 0.12, "methods_agree_on_the_sign": "yes"}}, "r²SCAN+rVV10_structure": {"about": "Coordinations are Hoppe's effective ones, with their weighted bond lengths. An anion's charge is Bader's, with its hydrogens'. A face's anions are those down to 1.2 Å under its outer layer of cations.", "space_group_within_0.05_A": "P2_1", "its_cut_leaves_two_like_faces": true, "the_crystal": {"coordination": 5.8, "bond_A": 1.943, "bader_charge_e": 2.35, "anions": ["16 O on 3 cations at 1.96 Å, -1.18 e"]}, "layers_of_cations_from_the_top": {"coordination": [5.3, 5.9, 5.8, 5.8, 5.9, 5.3], "bond_A": [1.907, 1.942, 1.943, 1.943, 1.942, 1.907], "bader_charge_e": [2.24, 2.35, 2.35, 2.35, 2.35, 2.24]}, "spacings_between_them_A": [2.284, 2.224, 2.34, 2.224, 2.284], "their_changes_from_the_crystal's_percent": [-3.4, 0.2, -1.0, 0.2, -3.4], "each_face's_anions_and_any_foreign_ones_inside": {"top": ["1 O on 2 cations at 1.83 Å, -1.03 e", "4 O on 3 cations at 1.94 Å, -1.16 e", "2 O of a peroxide on 2 cations at 2.02 Å, -0.56 e"], "bottom": ["1 O on 2 cations at 1.83 Å, -1.03 e", "4 O on 3 cations at 1.94 Å, -1.16 e", "2 O of a peroxide on 2 cations at 2.02 Å, -0.56 e"]}, "cell_A": [[5.123, 0.0, 0.0], [0.0, 5.441, 0.0], [0.0, 0.0, 28.2]], "fractional_positions": {"O": "0.9022 0.7321 0.7512; 0.4303 0.6479 0.7379; 0.9878 0.9570 0.7279; 0.1714 0.3456 0.6616; 0.6696 0.1594 0.6612; 0.8097 0.6563 0.6607; 0.3264 0.8422 0.6605; 0.0333 0.1096 0.5879; 0.5348 0.3913 0.5874; 0.0348 0.6078 0.5743; 0.5348 0.8948 0.5739; 0.6837 0.6491 0.5028; 0.1842 0.8513 0.5028; 0.3153 0.3512 0.4972; 0.8158 0.1491 0.4972; 0.9648 0.3948 0.4261; 0.4647 0.1078 0.4257; 0.9647 0.8913 0.4126; 0.4661 0.6096 0.4121; 0.1731 0.3422 0.3395; 0.6898 0.1563 0.3393; 0.8299 0.6593 0.3388; 0.3281 0.8456 0.3384; 0.5117 0.4569 0.2721; 0.0692 0.1478 0.2621; 0.5973 0.2319 0.2488", "Ti": "0.1544 0.6305 0.7016; 0.6520 0.8546 0.7011; 0.3670 0.1112 0.6207; 0.8630 0.3795 0.6200; 0.3573 0.6034 0.5417; 0.8577 0.8931 0.5413; 0.6418 0.3931 0.4587; 0.1423 0.1034 0.4584; 0.6365 0.8795 0.3800; 0.1325 0.6112 0.3794; 0.8475 0.3545 0.2989; 0.3451 0.1304 0.2984"}}, "notes_on_the_results": {"doubts": ["A triplet of the film was tried, and didn't converge."]}, "run_times": ["a crystal's r²SCAN+rVV10 relaxation in VASP, with steps from PET-MAD (24 atoms): 976 s on 16 vCPUs (Intel Xeon).", "a search of the faces with the learned potential PET-MAD, 7 runs (36 to 38 atoms): 93 to 414 s each on 16 vCPUs (AMD EPYC, Intel Xeon).", "a film's r²SCAN+rVV10 relaxation in VASP, with steps from PET-MAD, 2 runs (36 to 38 atoms): 912 to 1,456 s each on 16 vCPUs (AMD EPYC, Intel Xeon).", "relaxations with the learned potential PET-MAD, 3 runs (36 to 38 atoms): 18 to 31 s each on 8 vCPUs (AMD EPYC).", "a film's single points in VASP, in r²SCAN+rVV10, r²SCAN, PBEsol and the LDA, with Bader's charges by critic2, 2 runs (36 to 38 atoms): 564 to 803 s each on 16 vCPUs (AMD EPYC, Intel Xeon).", "a film's single point in VASP, as a triplet, with no result: 4,831 s on 16 vCPUs (AMD EPYC).", "a film's one-shot HSE06 single point in VASP, after one in r²SCAN+rVV10, 2 runs (36 to 38 atoms): 364 to 472 s each on 16 vCPUs (AMD EPYC).", "a film's HSE06 single point in VASP, after one in r²SCAN+rVV10, 2 runs (36 to 38 atoms): 2,184 to 4,715 s each on 32 vCPUs (AMD EPYC).", "a crystal's single points in VASP, in r²SCAN+rVV10, r²SCAN, PBEsol and the LDA, with Bader's charges by critic2, 2 runs (6 to 24 atoms): 170 to 459 s each on 8 vCPUs (AMD EPYC).", "a crystal's one-shot HSE06 single point in VASP, after one in r²SCAN+rVV10, 2 runs (24 atoms): 167 to 318 s each on 16 vCPUs (AMD EPYC).", "a crystal's HSE06 single point in VASP, after one in r²SCAN+rVV10, 3 runs (6 to 24 atoms): 2,179 to 6,388 s each on 32 vCPUs (AMD EPYC).", "a crystal's single points in VASP, in r²SCAN+rVV10, r²SCAN, PBEsol and the LDA, with Bader's charges by critic2 (24 atoms): 640 s on 16 vCPUs (AMD EPYC).", "a crystal's r²SCAN+rVV10 relaxation in VASP, with steps from PET-MAD (6 atoms): 218 s on 8 vCPUs (AMD EPYC).", "a crystal's one-shot HSE06 single point in VASP, after one in r²SCAN+rVV10 (6 atoms): 351 s on 8 vCPUs (AMD EPYC).", "a molecule's r²SCAN+rVV10 relaxation in VASP, with steps from PET-MAD, and its single points in the other functionals (2 atoms): 832 s on 16 vCPUs (AMD EPYC)."]}